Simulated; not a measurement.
{"formula": "Fr2LiYBr6", "space_group": "Fm-3m", "property": "refractive index and optical absorption", "method": {"name": "r²SCAN+rVV10 by independent particles, moved to HSE06's gap, without excitons, local fields, phonons or spin–orbit coupling", "program": "dft", "known_error": "In our tests on 54 crystals with direct gaps over 1.2 eV, it missed the refractive index measured below the gap by 3% on average, while Abbe numbers were about a quarter too high, and absorption near the edge was often only half the measured."}, "notes": ["The onsets rest on HSE06's gap, which is too narrow in such halides, and leave out excitons, which lower a real edge and so take back part of that error. In our tests on five, that gap lay from 1.5 eV under the measured edge of absorption to 0.3 above it.", "The remaining notes are on the crystal's structure and ground state.", "Nearly all the compounds of Fr from which the hull is built are copies of like elements' compounds, so a missing competing phase is likelier than usual.", "The gap of a halide in r²SCAN+rVV10 is typically 25 to 35% too narrow, by our tests.", "With spin–orbit coupling a gap in r²SCAN+rVV10 is usually too narrow, so it needn't be nearer the real one than the gap without."], "caution": "Some of these results are doubtful; see the notes after them.", "values": {"refractive_index_at_long_wavelengths": 1.82, "electronic_permittivity": 3.33, "refractive_index_at_589_nm": 1.86, "abbe_number": 33, "onset_of_direct_absorption_at_1_per_μm_eV": 5.46, "onset_above_band_gap_eV": 0.15, "onset_of_direct_absorption_at_10_per_μm_eV": 5.63, "direct_absorption_at_589_nm_per_μm": 0, "efficiency_of_an_ideal_solar_cell_0.5_μm_thick_by_direct_absorption_percent": 0.0}, "structure": {"cell": {"a": 11.024}, "sites": [["Fr", "8c", 0.25, 0.25, 0.25], ["Li", "4a", 0, 0, 0], ["Y", "4b", 0.5, 0.5, 0.5], ["Br", "24e", 0.248, 0, 0]], "relaxed_in": "r²SCAN+rVV10", "starting_structure": "a guess, made by putting other elements into another crystal's structure, with its cell estimated from like compounds, by learned potentials and a fit to DFT's volumes"}, "ground_state": {"method": "r²SCAN+rVV10", "program": "dft", "energy_above_hull_meV_per_atom": 0, "magnetic_order": "none"}, "notes_on_the_results": {"notes": ["Every transition is moved up by 0.76 eV, which makes the least direct gap 5.31 eV, as in HSE06. That is also its band gap.", "The transition across r²SCAN+rVV10's least direct gap, at Γ, is forbidden or nearly so: its Kane energy 2|p|²/m is under 0.01 eV. The first transition at that point whose mean Kane energy is 1 eV or more lies 0.21 eV higher.", "Up to 12 eV, the mean ε₂, smoothed by 0.1 eV, has peaks of 4.0 at 6.0 eV, 5.8 at 8.6 eV and 4.3 at 9.9 eV.", "Spin–orbit coupling, which is left out, narrows the least direct gap by 0.13 eV, and may move the onsets by as much."]}, "run_times": {"this_property": ["HSE06 single point with band energies (10 atoms, 16 k-points, bands at 2 k-points): 9 s on 16 vCPUs (AMD EPYC).", "r²SCAN+rVV10 single point with independent-particle optics, 2 runs (10 atoms, 4×4×4 k-mesh): 50 s (1 k-point for the optics, 37 empty bands) and 5.8 min (63 empty bands, k·p interpolation between the k-points) on 4 vCPUs (Intel Xeon).", "Together these used 29 vCPU-minutes."]}}